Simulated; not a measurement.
{"formula": "Ba2MgBi2", "space_group": "Ibam", "property": "Seebeck coefficient against doping and temperature", "of": {"carriers": "holes"}, "method": {"name": "Boltzmann equation at a constant relaxation time, on r²SCAN's bands with spin–orbit coupling and without rVV10", "program": "The DFT code and BoltzTraP2 26.3.1", "known_error": "In our tests on 18 doped crystals with gaps under 1 eV in r²SCAN, it missed 76 measured coefficients by 24 μV/K in the median, and nine in ten by under 100."}, "notes": ["BoltzTraP2 interpolated the bands from 183 k-points that symmetry leaves distinct, and misses further points near the edges by about 1 meV.", "Each mass is that of one parabolic band with as many holes and the same conductivity or Seebeck coefficient. Those are of the holes alone, and count the undoped crystal's own among them.", "The values without an axis are for grains of all orientations side by side.", "While one sign of carrier conducts, the coefficient depends on how the relaxation time changes with energy, and not on its length. The second set of values has scattering in proportion to the density of states, which in doped crystals missed measurements by more, nearly always falling short, and sometimes had the wrong sign.", "Doping only moves the Fermi level in the static crystal's bands, which is crude at 10²¹ per cm³. Phonon drag and polarons are left out, and whether the crystal can be so doped or so heated isn't calculated.", "The remaining notes are on the crystal's structure and ground state.", "The ground state's two gaps alone don't show whether spin–orbit coupling has inverted the bands.", "Without spin–orbit coupling, the gap in r²SCAN+rVV10 of a compound of Pb, Bi or Po can be far wider than the real one, as it is in PbTe and Bi₂Te₃.", "With spin–orbit coupling a gap in r²SCAN+rVV10 is usually too narrow, unless the bands are inverted, so it needn't be nearer the real one than the gap without."], "caution": "Some of these results are doubtful; see the notes after them.", "structure": {"cell": {"a": 7.52, "b": 14.541, "c": 7.16}, "sites": [["Ba", "8j", 0.191, 0.3597, 0], ["Mg", "4a", 0, 0, 0.25], ["Bi", "8j", 0.2161, 0.1145, 0]], "relaxed_in": "r²SCAN+rVV10", "starting_structure": "a guess, made by putting other elements into another crystal's structure, and relaxing or resizing it with learned potentials"}, "values": {"net_doping_per_cm3": [1e+18, 1e+19, 1e+20, 1e+21], "seebeck_coefficient_microvolt_per_K": {"300 K": [433, 246, 111, 34], "600 K": [242, 357, 191, 64], "900 K": [14, 190, 238, 86]}, "seebeck_coefficient_with_scattering_by_density_of_states_microvolt_per_K": {"300 K": [354, 167, 52, 6], "600 K": [180, 266, 109, 25], "900 K": [24, 147, 155, 41]}, "seebeck_coefficient_by_axis_microvolt_per_K": {"a": {"300 K": [515, 323, 150, 27], "600 K": [275, 413, 228, 57], "900 K": [-10, 193, 262, 83]}, "b": {"300 K": [425, 237, 92, 12], "600 K": [185, 327, 158, 31], "900 K": [-77, 106, 197, 50]}, "c": {"300 K": [424, 238, 112, 47], "600 K": [285, 363, 200, 81], "900 K": [121, 263, 255, 103]}}, "conductivity_over_relaxation_time_1e18_per_ohm_m_s": {"300 K": [0.06, 0.57, 4.6, 31], "600 K": [0.093, 0.47, 4.2, 29], "900 K": [0.6, 0.71, 3.7, 27]}, "conductivity_over_relaxation_time_by_axis_1e18_per_ohm_m_s": {"a": {"300 K": [0.017, 0.18, 2.5, 26], "600 K": [0.048, 0.25, 2.7, 24], "900 K": [0.4, 0.47, 2.6, 21]}, "b": {"300 K": [0.083, 0.78, 5.7, 20], "600 K": [0.11, 0.55, 4.5, 19], "900 K": [0.72, 0.78, 3.5, 17]}, "c": {"300 K": [0.08, 0.74, 5.7, 46], "600 K": [0.12, 0.6, 5.4, 45], "900 K": [0.69, 0.89, 5.1, 43]}}, "undoped_seebeck_coefficient_microvolt_per_K": {"300 K": 36, "600 K": 4, "900 K": -11}, "undoped_seebeck_coefficient_with_scattering_by_density_of_states_microvolt_per_K": {"300 K": -31, "600 K": -11, "900 K": 7}, "undoped_seebeck_coefficient_by_axis_microvolt_per_K": {"a": {"300 K": -33, "600 K": 9, "900 K": -37}, "b": {"300 K": 87, "600 K": -59, "900 K": -99}, "c": {"300 K": 4, "600 K": 69, "900 K": 99}}, "undoped_conductivity_over_relaxation_time_1e18_per_ohm_m_s": {"300 K": 0.0005, "600 K": 0.08, "900 K": 0.6}, "undoped_conductivity_over_relaxation_time_by_axis_1e18_per_ohm_m_s": {"a": {"300 K": 0.00016, "600 K": 0.041, "900 K": 0.4}, "b": {"300 K": 0.00064, "600 K": 0.1, "900 K": 0.72}, "c": {"300 K": 0.00069, "600 K": 0.096, "900 K": 0.68}}, "undoped_carriers_of_each_sign_per_cm3": {"300 K": 4200000000000000.0, "600 K": 8.7e+17, "900 K": 7.7e+18}, "fermi_level_below_the_valence_band_top_eV": {"300 K": [-0.07, 0.0, 0.09, 0.31], "600 K": [-0.18, -0.08, 0.06, 0.3], "900 K": [-0.2, -0.16, 0.01, 0.28]}, "conductivity_mass_in_electron_masses": {"300 K": [0.47, 0.5, 0.61, 0.91], "600 K": [0.61, 0.61, 0.67, 0.96], "900 K": [0.72, 0.73, 0.76, 1.0]}, "seebeck_mass_in_electron_masses": {"300 K": [0.63, 0.66, 0.88, 1.1], "600 K": [0.85, 0.86, 0.95, 1.1], "900 K": [0.96, 0.96, 1.0, 1.0]}, "highest_power_factor_over_relaxation_time_1e10_W_per_m_K2_s": {"300 K": 5.8, "600 K": 17, "900 K": 27}, "doping_at_that_power_factor_per_cm3": {"300 K": 2e+20, "600 K": 3e+20, "900 K": 4e+20}, "seebeck_coefficient_at_that_power_factor_microvolt_per_K": {"300 K": 85, "600 K": 129, "900 K": 152}, "with_a_coefficient_of_at_least_100_microvolt_per_K": {"highest_power_factor_over_relaxation_time_1e10_W_per_m_K2_s": {"300 K": 5.8}, "doping_at_that_power_factor_per_cm3": {"300 K": 1e+20}, "seebeck_coefficient_at_that_power_factor_microvolt_per_K": {"300 K": 100}}, "gap_of_these_bands_eV": 0.41}, "ground_state": {"method": "r²SCAN+rVV10", "program": "dft", "energy_above_hull_meV_per_atom": 0, "magnetic_order": "none"}, "notes_on_the_results": {"notes": ["The undoped crystal's own electrons and holes change the coefficient by 10 μV/K or more up to 10¹⁸ per cm³ at 600 K and up to 10¹⁹ at 900 K, and the second set's often at heavier doping and lower temperature too. Those values hang on the gap, and on giving electrons and holes the same relaxation time. r²SCAN usually makes a gap too narrow. HSE06 gives these bands a gap of 0.51 eV.", "The bands have a gap of 0.41 eV, against a gap of 0.87 eV without spin–orbit coupling.", "Within 0.3 eV of their top, the valence bands have maxima at Γ (one valley) and at Γ (one valley, 0.07 eV lower).", "The undoped values hang on the gap, and the coefficient above all on the assumption that electrons and holes have the same relaxation time. At 300, 600 and 900 K the two sets disagree even in its sign, so the bands alone don't settle it. At 300 K they hold only for a perfect crystal, since a real one's defects can outnumber so few carriers.", "The highest power factor is sought among the dopings of 10¹⁷ to 10²¹ per cm³ that give the coefficient the carriers' own sign, and leave the Fermi level within 0.5 eV of the gap. At 300 K its coefficient is under 100 μV/K in size, so the carriers' own conduction of heat would leave a poor thermoelectric."]}, "run_times": {"this_property": ["r²SCAN single point, 2 runs (10 atoms): 9 s (32 k-points) and 15 s (96 k-points) on 4 vCPUs (AMD EPYC).", "r²SCAN single point with band energies (10 atoms, 72 k-points, bands at 80 k-points): 12 s on 16 vCPUs (AMD EPYC).", "r²SCAN single point with band energies (10 atoms, 72 k-points, bands at 18 k-points): 17 s on 4 vCPUs (AMD EPYC).", "r²SCAN+SOC single point with band energies, 4 runs (10 atoms, 48 k-points): from 6 s (bands at 4 k-points) to 33 s (bands at 98 k-points) on 16 vCPUs (AMD EPYC), summing to 78 s.", "BoltzTraP2, band interpolation and Boltzmann transport (10 atoms, 9 bands, 183 irreducible k-points): 5 s on 4 vCPUs (Intel Xeon).", "BoltzTraP2, band interpolation and search for valleys (10 atoms, 9 bands, 183 irreducible k-points): 4 s on 4 vCPUs (Intel Xeon).", "Together these used 27 vCPU-minutes."]}}